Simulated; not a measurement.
{"formula": "Ba2MnInS5", "space_group": "Cmc2_1", "property": "a calculation that gave no result", "of": {"calculation": "the electrons' response", "settings": {"functional": "hse06"}}, "method": {"name": "the electrons' response in HSE06, for the crystal as relaxed in r²SCAN+rVV10", "program": "dft"}, "notes": ["The remaining notes are on the crystal's structure and ground state.", "Without a U, the gap in r²SCAN+rVV10 of a compound with moments on an open d shell can be several times too narrow.", "r²SCAN+rVV10 can choose the wrong magnetic order, or give one to a crystal that really has none."], "structure": {"cell": {"a": 4.128, "b": 17.627, "c": 12.388}, "sites": [["Ba", "4a", 0, 0.1237, 0], ["Ba", "4a", 0, 0.1251, 0.3666], ["Mn", "4a", 0, 0.4375, 0.2475], ["In", "4a", 0, 0.2061, 0.6683], ["S", "4a", 0, 0.039, 0.6703], ["S", "4a", 0, 0.3063, 0.036], ["S", "4a", 0, 0.3115, 0.3165], ["S", "4a", 0, 0.3466, 0.6825], ["S", "4a", 0, 0.4953, 0.4066]], "relaxed_in": "r²SCAN+rVV10", "starting_structure": "a calculated one from the Alexandria database"}, "ground_state": {"method": "r²SCAN+rVV10", "program": "dft", "energy_above_hull_meV_per_atom": 83, "magnetic_order": "antiferromagnetic"}, "notes_on_the_results": {"notes": ["It was stopped before it finished."]}, "run_times": {"this_calculation": ["HSE06 single point (36 atoms, 12 k-points, spin-polarised): 2.2 min on 16 vCPUs (Intel Xeon).", "HSE06 DFPT permittivity and Born charges with their ground state, unfinished (36 atoms, 12 k-points, spin-polarised): 10 h on 32 vCPUs (Intel Xeon).", "Together these used 321 vCPU-hours."]}}